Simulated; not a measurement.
{"material": "amorphous SiO₂/largely crystalline HfO₂ with an oxide layer of 75% Nb and 25% Sn", "family": "dipole layers between amorphous silica and largely crystalline hafnia", "design": {"dopant": "Nb", "codopant": "Sn", "share": 25}, "added_cations_1e14_per_cm2": {"Nb": 5.44, "Sn": 1.81}, "method": "Learned potentials made this structure. NEP89 quenched the two films, and PET-MAD relaxed them, and then, with every mass set to 25 u, melted the middle of the stack at 5000 K, held it at 3200 K for 4.5 ps, cooled it to 1400 K in 9 ps and then to 100 K, and relaxed it. r²SCAN at 500 eV (PAW, Γ point, dipole correction) then relaxed it for up to 12 steps, towards 0.12 eV/Å. Atoms tagged 0 stayed where the potentials put them, and those tagged 2 moved as one body. The undoped stacks' and crystalline oxides' values were calculated beforehand in the DFT code, with the same PAW files. A threshold shift is the vacuum step of a blank, which is the same stack with a layer of HfO₂, less this stack's.", "check_against_measurements": "This method missed its check: for six elements, differences between mean shifts were 0.32 V off, where 0.25 was allowed and predicting no change gives 0.44. That supports a large change's direction, and not its size. The other quantities are unchecked. No measured shift was compared for Nb. No measured shift was compared for Sn.", "limits": "There is no silicon channel, gate metal or fixed charge, and the layer was put at the interface by hand. The potentials have no explicit long-range electrostatics. PET-MAD's energies favour large dipoles more than r²SCAN's do, so it probably exaggerates differences between layers. The slab's free faces can set its gap. The melt's height is fixed by an assumed volume for each oxide, which the added thickness mostly repeats.", "note": "This is one small glass. Its step scatters from glass to glass by 0.6 to 1.2 V, depending on the layer, so only the mean of many is a prediction. A state's shares are as the DFT code divides it among the atoms, and another division would give other shares.", "zero_of_the_shifts": "The blank only adds HfO₂ to HfO₂, which should shift nothing, yet its vacuum step lies 0.26 ± 0.05 V from that of the stack with no layer, for an unknown cause. So the zero of these shifts is unsure by about that much, and those from the blank were mostly more negative than the measured ones. This layer's mean shift is negative from the blank and positive from the stack with no layer, so the calculation doesn't show which way it moves a threshold.", "threshold_shift_of_all_cells_V": {"mean": -0.261, "standard_error": 0.077, "cells": 123, "mean_from_the_stack_with_no_layer": 0.012}, "r2SCAN": {"vacuum_step_hafnia_less_silica_eV": -1.859, "slab_gap_eV": 3.521, "highest_filled_state_shares": {"O": 0.96, "Si": 0.02, "Hf": 0.01, "Sn": 0.0, "Nb": 0.01}, "lowest_empty_state_shares": {"O": 0.36, "Si": 0.01, "Hf": 0.04, "Sn": 0.14, "Nb": 0.45}, "threshold_shift_V": -0.065, "largest_force_left_eV_per_angstrom": 0.071, "dopants": {"Nb": {"effective_coordination_number": 4.76, "oxygen_bond_angstrom": 1.919, "share_of_its_oxygens_on_Si": 0.24, "share_of_its_oxygens_on_Hf": 0.62}, "Sn": {"effective_coordination_number": 4.63, "oxygen_bond_angstrom": 2.005, "share_of_its_oxygens_on_Si": 0.3, "share_of_its_oxygens_on_Hf": 0.5}}, "Si_O_Si_bridges": 42, "oxygens_on_one_Si": 12, "O_O_bonds": 0}, "structure_from_the_learned_potentials": {"cell_angstrom": [10.5, 10.5, 30.0], "elements": "O O O O O Si O Si O O O O Si O Si O Si O Si O O O O Si O Si Si Si O Si O O O Si O Si Si O Si Si O O Si O O Si O Si O O O O O O O Si Si O O O O Si O O O O O O Si O O Si O O O O Hf O Hf Hf Hf Hf O O O O O O O Hf O O O O O O Hf O Hf Hf O O O O O O Hf O O O O Hf O Hf O O O Hf O Hf O O O O Hf O O O O O Hf Hf Hf O O Hf Hf O O Hf O Hf Hf Hf O O O O O Sn Nb O Nb O O O O O O Nb O O O Nb O O O Sn O Nb Nb", "tags": "111010001010100110011111111010010001111111010010001100111010000001000010112111222221212221211121221211112122112121212222221122122212111112112112111111111111111111111111111", "positions_angstrom": [[5.008, 0.915, 10.938], [2.442, 7.702, 10.07], [5.004, 5.813, 12.045], [7.817, 4.798, 8.224], [1.612, 5.661, 14.461], [1.522, 1.25, 6.473], [5.402, 3.393, 7.967], [4.64, 0.647, 6.604], [5.789, 9.174, 15.726], [2.52, 8.545, 5.653], [3.924, 4.534, 10.023], [1.077, 5.396, 6.954], [4.877, 10.429, 9.656], [9.558, 6.74, 8.185], [8.636, 4.002, 7.068], [8.288, 9.316, 10.512], [6.25, 6.403, 12.901], [3.071, 0.876, 6.359], [10.462, 2.067, 8.826], [5.423, 1.16, 17.076], [6.873, 7.637, 12.026], [9.394, 5.15, 10.366], [4.022, 8.659, 12.562], [10.007, 3.937, 11.253], [9.792, 9.21, 13.756], [0.037, 10.493, 13.066], [6.415, 7.681, 15.609], [1.106, 8.886, 6.37], [0.559, 4.666, 12.272], [4.436, 5.568, 5.972], [0.708, 10.421, 5.91], [9.542, 0.807, 9.282], [4.964, 9.688, 5.971], [10.241, 6.297, 6.766], [1.336, 2.779, 5.868], [9.473, 7.893, 14.626], [4.462, 4.378, 11.552], [7.236, 5.135, 13.274], [6.211, 1.842, 11.515], [8.706, 0.376, 10.592], [3.354, 3.854, 12.616], [0.258, 2.916, 10.209], [2.011, 4.146, 6.5], [9.531, 0.581, 11.952], [1.316, 8.785, 7.997], [4.153, 4.334, 8.452], [5.734, 3.38, 11.379], [5.995, 3.208, 6.443], [0.04, 7.7, 5.988], [4.352, 5.691, 7.593], [1.388, 10.04, 12.29], [6.723, 1.798, 13.072], [7.597, 3.036, 6.337], [9.241, 5.176, 6.098], [3.256, 10.036, 9.771], [0.66, 6.0, 13.178], [7.082, 8.23, 10.519], [9.753, 3.099, 7.809], [7.5, 6.918, 9.662], [5.626, 4.54, 5.578], [3.855, 8.33, 7.892], [4.02, 8.399, 6.262], [4.667, 7.1, 5.526], [5.421, 1.825, 5.839], [1.115, 1.322, 8.018], [5.813, 9.101, 9.89], [2.792, 3.655, 7.853], [5.012, 0.698, 8.188], [2.661, 8.774, 8.914], [3.067, 4.83, 5.458], [7.44, 1.388, 10.57], [8.626, 5.834, 9.154], [1.068, 10.249, 18.734], [9.126, 3.093, 20.674], [2.296, 2.0, 24.541], [8.868, 3.301, 12.196], [4.067, 9.462, 20.43], [3.927, 0.468, 18.967], [7.546, 8.398, 24.114], [2.294, 5.812, 23.018], [0.546, 8.399, 24.116], [0.546, 3.147, 24.116], [7.546, 6.925, 22.726], [5.785, 8.274, 20.575], [0.545, 9.649, 22.532], [2.375, 8.205, 20.48], [0.546, 1.676, 22.726], [5.797, 7.253, 24.54], [0.546, 4.399, 22.533], [5.859, 6.926, 18.923], [9.294, 9.692, 24.487], [7.428, 2.824, 18.899], [2.257, 5.45, 20.888], [4.09, 5.802, 18.984], [9.295, 2.0, 24.54], [0.405, 7.912, 18.755], [4.046, 8.398, 24.117], [7.545, 1.675, 22.726], [5.778, 1.61, 19.183], [5.795, 5.811, 23.018], [9.512, 5.909, 17.265], [5.705, 3.006, 20.714], [5.776, 5.566, 20.9], [6.36, 3.43, 15.357], [2.295, 7.251, 24.542], [7.418, 5.562, 18.993], [5.795, 0.562, 23.015], [9.296, 7.251, 24.541], [4.34, 8.495, 18.52], [6.059, 6.867, 16.943], [4.044, 4.397, 22.535], [9.115, 6.75, 19.04], [7.545, 9.648, 22.53], [2.311, 6.676, 19.127], [4.044, 9.648, 22.533], [2.114, 7.011, 17.149], [2.293, 9.693, 24.49], [2.295, 0.562, 23.016], [0.546, 6.926, 22.727], [9.296, 0.563, 23.015], [5.796, 2.002, 24.541], [5.795, 4.443, 24.492], [5.716, 0.312, 20.858], [9.474, 5.534, 20.705], [7.546, 3.147, 24.116], [4.046, 1.675, 22.727], [1.862, 1.794, 17.319], [4.045, 6.924, 22.73], [7.543, 4.398, 22.533], [2.293, 4.442, 24.493], [7.406, 4.22, 20.447], [9.296, 5.812, 23.017], [7.569, 9.346, 20.422], [4.636, 3.207, 18.393], [9.382, 0.277, 20.756], [0.12, 1.881, 15.9], [4.143, 4.278, 20.348], [9.295, 4.441, 24.489], [2.251, 0.248, 20.908], [0.55, 9.284, 20.464], [5.796, 9.693, 24.489], [0.586, 4.061, 20.427], [0.77, 5.647, 16.536], [4.046, 3.147, 24.117], [10.478, 10.269, 16.334], [1.407, 7.206, 12.463], [8.02, 7.863, 15.289], [9.295, 8.237, 20.683], [9.726, 6.528, 13.736], [4.525, 9.86, 17.014], [7.685, 3.325, 13.777], [3.704, 2.225, 15.106], [4.861, 3.039, 16.353], [7.629, 8.1, 18.791], [2.552, 2.987, 20.233], [3.818, 4.603, 16.051], [1.069, 3.682, 15.754], [5.757, 6.953, 14.323], [0.156, 7.713, 15.77], [8.977, 1.682, 19.272], [0.461, 1.137, 14.105], [7.494, 0.345, 19.03], [9.443, 1.864, 17.524], [2.493, 8.582, 11.801], [2.655, 9.67, 16.423], [1.04, 5.082, 18.669], [0.42, 2.181, 19.567], [2.729, 3.928, 14.498], [8.994, 2.866, 14.948], [2.144, 1.442, 19.058], [1.042, 9.016, 17.045]]}, "structure_after_r2SCAN": {"cell_angstrom": [10.5, 10.5, 30.0], "elements": "O O O O O Si O Si O O O O Si O Si O Si O Si O O O O Si O Si Si Si O Si O O O Si O Si Si O Si Si O O Si O O Si O Si O O O O O O O Si Si O O O O Si O O O O O O Si O O Si O O O O Hf O Hf Hf Hf Hf O O O O O O O Hf O O O O O O Hf O Hf Hf O O O O O O Hf O O O O Hf O Hf O O O Hf O Hf O O O O Hf O O O O O Hf Hf Hf O O Hf Hf O O Hf O Hf Hf Hf O O O O O Sn Nb O Nb O O O O O O Nb O O O Nb O O O Sn O Nb Nb", "tags": "111010001010100110011111111010010001111111010010001100111010000001000010112111222221212221211121221211112122112121212222221122122212111112112112111111111111111111111111111", "positions_angstrom": [[5.033, 0.938, 10.932], [2.479, 7.687, 10.06], [5.079, 5.829, 11.997], [7.817, 4.798, 8.224], [1.753, 5.642, 14.369], [1.522, 1.25, 6.473], [5.402, 3.393, 7.967], [4.64, 0.647, 6.604], [5.959, 9.232, 15.586], [2.52, 8.545, 5.653], [3.929, 4.552, 10.015], [1.077, 5.396, 6.954], [4.896, 10.442, 9.655], [9.558, 6.74, 8.185], [8.636, 4.002, 7.068], [8.32, 9.315, 10.465], [6.333, 6.412, 12.845], [3.071, 0.876, 6.359], [10.462, 2.067, 8.826], [5.617, 1.224, 16.966], [6.936, 7.667, 11.998], [9.418, 5.163, 10.351], [4.152, 8.767, 12.493], [10.105, 3.978, 11.211], [9.95, 9.222, 13.659], [0.137, 10.522, 12.952], [6.564, 7.727, 15.492], [1.106, 8.886, 6.37], [0.709, 4.736, 12.147], [4.436, 5.568, 5.972], [0.708, 10.421, 5.91], [9.549, 0.806, 9.256], [4.964, 9.688, 5.971], [10.241, 6.297, 6.766], [1.336, 2.779, 5.868], [9.629, 7.908, 14.526], [4.541, 4.394, 11.506], [7.333, 5.157, 13.19], [6.25, 1.868, 11.476], [8.722, 0.373, 10.563], [3.472, 3.828, 12.578], [0.311, 2.921, 10.183], [2.011, 4.146, 6.5], [9.548, 0.596, 11.917], [1.316, 8.785, 7.997], [4.153, 4.334, 8.452], [5.816, 3.41, 11.282], [5.995, 3.208, 6.443], [0.04, 7.7, 5.988], [4.352, 5.691, 7.593], [1.463, 10.115, 12.123], [6.778, 1.857, 13.028], [7.597, 3.036, 6.337], [9.241, 5.176, 6.098], [3.277, 10.025, 9.787], [0.812, 6.039, 13.095], [7.105, 8.244, 10.486], [9.753, 3.099, 7.809], [7.496, 6.918, 9.645], [5.626, 4.54, 5.578], [3.855, 8.33, 7.892], [4.02, 8.399, 6.262], [4.667, 7.1, 5.526], [5.421, 1.825, 5.839], [1.115, 1.322, 8.018], [5.835, 9.118, 9.874], [2.792, 3.655, 7.853], [5.012, 0.698, 8.188], [2.661, 8.774, 8.914], [3.067, 4.83, 5.458], [7.463, 1.387, 10.533], [8.626, 5.834, 9.154], [1.253, 10.272, 18.616], [9.311, 3.121, 20.586], [2.494, 2.018, 24.421], [9.011, 3.323, 12.188], [4.268, 9.506, 20.308], [4.113, 0.539, 18.857], [7.743, 8.416, 23.994], [2.492, 5.83, 22.899], [0.743, 8.417, 23.997], [0.743, 3.165, 23.996], [7.744, 6.943, 22.606], [5.976, 8.303, 20.477], [0.742, 9.667, 22.412], [2.583, 8.238, 20.342], [0.744, 1.694, 22.607], [5.994, 7.271, 24.42], [0.744, 4.417, 22.414], [6.051, 6.982, 18.801], [9.491, 9.71, 24.368], [7.626, 2.867, 18.791], [2.442, 5.478, 20.771], [4.275, 5.881, 18.888], [9.492, 2.018, 24.42], [0.591, 7.941, 18.645], [4.244, 8.416, 23.998], [7.742, 1.693, 22.606], [5.984, 1.653, 19.075], [5.992, 5.829, 22.898], [9.683, 5.943, 17.147], [5.896, 3.039, 20.606], [5.968, 5.594, 20.786], [6.505, 3.52, 15.291], [2.493, 7.269, 24.423], [7.605, 5.609, 18.885], [5.992, 0.58, 22.896], [9.493, 7.269, 24.422], [4.614, 8.61, 18.385], [6.254, 6.922, 16.839], [4.241, 4.415, 22.415], [9.296, 6.781, 18.924], [7.742, 9.666, 22.411], [2.473, 6.694, 19.013], [4.241, 9.666, 22.413], [2.291, 7.046, 17.04], [2.49, 9.711, 24.371], [2.492, 0.58, 22.897], [0.743, 6.944, 22.608], [9.493, 0.581, 22.895], [5.993, 2.02, 24.421], [5.992, 4.461, 24.373], [5.902, 0.346, 20.74], [9.669, 5.562, 20.584], [7.743, 3.165, 23.997], [4.243, 1.693, 22.608], [2.011, 1.825, 17.218], [4.242, 6.942, 22.61], [7.741, 4.416, 22.414], [2.49, 4.46, 24.374], [7.598, 4.256, 20.328], [9.493, 5.83, 22.898], [7.758, 9.372, 20.305], [4.849, 3.296, 18.296], [9.58, 0.3, 20.635], [0.23, 1.897, 15.777], [4.338, 4.323, 20.229], [9.492, 4.459, 24.37], [2.439, 0.274, 20.786], [0.748, 9.299, 20.346], [5.993, 9.711, 24.37], [0.778, 4.09, 20.317], [0.935, 5.68, 16.43], [4.243, 3.165, 23.998], [10.648, 10.278, 16.218], [1.559, 7.3, 12.489], [8.162, 7.898, 15.157], [9.486, 8.266, 20.576], [9.866, 6.532, 13.656], [4.718, 9.945, 16.866], [7.793, 3.353, 13.719], [3.846, 2.245, 15.067], [5.011, 3.128, 16.286], [7.83, 8.15, 18.674], [2.75, 3.027, 20.1], [3.932, 4.647, 15.946], [1.195, 3.683, 15.669], [5.844, 6.964, 14.266], [0.322, 7.738, 15.664], [9.172, 1.716, 19.19], [0.584, 1.164, 13.987], [7.677, 0.383, 18.93], [9.622, 1.838, 17.443], [2.614, 8.657, 11.744], [2.849, 9.704, 16.311], [1.208, 5.102, 18.55], [0.607, 2.218, 19.48], [2.841, 3.895, 14.436], [9.103, 2.869, 14.896], [2.324, 1.47, 18.944], [1.227, 9.045, 16.924]]}, "run_times": ["melt and quench of 2 cells with the learned potential PET-MAD, 64 runs (171 atoms): 3,361 to 6,929 s each on 4 vCPUs (AMD EPYC, Intel Xeon).", "r²SCAN relaxation, 128 runs (171 atoms): 155 to 892 s each on 16 vCPUs (AMD EPYC, Intel Xeon).", "HSE06 single point, 4 runs (171 atoms): 633 to 824 s each on 16 vCPUs (AMD EPYC, Intel Xeon)."]}